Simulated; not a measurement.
{"material": "amorphous Nd₀.₇Hf₀.₃O₁.₆₅ on GaN", "family": "amorphous insulators on GaN and silicon carbide", "design": {"channel": "GaN", "host": "Nd", "guest": "Hf", "share": 0.3, "nitrogen": 0}, "what": "one periodic stack of amorphous Nd₀.₇Hf₀.₃O₁.₆₅ and GaN(0001), with two interfaces", "formula": "Ga120Hf11Nd26H18N120O70", "method": "Quenched from the melt with the learned potential PET-MAD, and partly relaxed in r²SCAN (our DFT code) with the channel's inner planes held. The barriers use this stack's line-up, HSE06 edges for the channel, and dielectric-dependent PBE0 edges for the vibrating glass. The channel is two mirrored halves, whose backs are capped with hydrogen and face each other across a gap.", "check_against_measurements": {"summary": "Barriers for holes were compared with 18 photoemission values from three groups, mostly of simple oxides on GaN. A change of insulator within one group's values was 0.63 eV off, against 1.03 eV for predicting no change, but among the metal oxides alone it was hardly better than predicting no change. Barriers for electrons failed the same check (1.6 eV off, no better than no change), and oxynitrides, the interface's own dipole and the other properties are unchecked.", "properties": {"barrier for holes": {"bar": "missed, with an error in a change of 0.63 eV, where 0.5 was allowed and predicting no change gives 1.03", "least_change_taken_as_resolved": "0.65 eV"}}, "failed": {"barrier for electrons": "an error in a change of 1.63 eV, against a bar of 0.50 and 1.60 for predicting no change"}}, "known_limit": "Against 12 measured cases on GaN and SiC, ten of this method's conduction edges were within about 0.8 eV, as often high as low. MgO's was about 3 eV too low, and that of an oxide of Al and Ti 1.5 eV too high. So a change in the barrier for electrons between insulators was no better than predicting none. Where our DFT code holds a lanthanide's 4f shell in the core, it uses pslibrary's PAW files with an added f projector. That projector was set by agreement with VASP, so a repeat in VASP isn't wholly independent.", "caveats": ["The learned potential treated Nd as La. DFT has Nd with its 4f shell in the core, so the edges leave out any 4f levels.", "By our own rule, a cell is partly crystallised if its cations' strongest Bragg peak is over half a perfect crystal's. Glassy ones have 0.15 to 0.4 of it, and some lie between.", "The hybrid's gaps of these glasses can miss those of real films by about 2 eV either way. Silica's is 9.9 eV against a measured 8.9 (Afanas'ev and Stesmans, 2000), and MgO's barriers on GaN are 2.3 eV for holes and 0.1 for electrons, against a measured 1.2 and 2.8 (Supardan and colleagues, 2019)."], "quench_ps": 13.8, "partly_crystallised": false, "strongest_bragg_peak_of_the_cations": 0.269, "barriers_ev": {"electrons": 2.501, "holes": -0.233}, "r2scan_gap_at_one_k_point_ev": 1.57, "largest_force_left_ev_angstrom": 0.665, "structure_from_learned_potential": {"lattice_angstrom": [[9.567, 5.524, 0.0], [-9.567, 5.524, 0.0], [0.0, 0.0, 46.558]], "sites_fractional": [["Ga", 0.0065, 0.5058, 0.6042], ["Ga", 0.1801, 0.8455, 0.6046], ["Ga", 0.0072, 0.0002, 0.5944], ["Ga", 0.1709, 0.3345, 0.6041], ["Ga", 0.3329, 0.6676, 0.6023], ["Ga", 0.3482, 0.1746, 0.6046], ["Ga", 0.5025, 0.5084, 0.6043], ["Ga", 0.6669, 0.8298, 0.5945], ["Ga", 0.5134, 0.999, 0.6026], ["Ga", 0.6737, 0.3363, 0.605], ["Ga", 0.8418, 0.6675, 0.6043], ["Ga", 0.8361, 0.1715, 0.5947], ["N", 0.17, 0.6742, 0.5891], ["N", 0.3485, 0.0079, 0.5896], ["N", 0.1738, 0.1688, 0.5899], ["N", 0.3325, 0.4997, 0.5889], ["N", 0.5013, 0.8292, 0.5871], ["N", 0.5095, 0.3435, 0.59], ["N", 0.6764, 0.6688, 0.5883], ["N", 0.8371, 0.0014, 0.5897], ["N", 0.6705, 0.1703, 0.5877], ["N", 0.8388, 0.5008, 0.5894], ["N", 0.0064, 0.8342, 0.5886], ["N", 0.0059, 0.3353, 0.589], ["Ga", 0.1668, 0.668, 0.5473], ["Ga", 0.3348, 0.0011, 0.5475], ["Ga", 0.171, 0.1701, 0.5464], ["Ga", 0.334, 0.5006, 0.5471], ["Ga", 0.4974, 0.8326, 0.5453], ["Ga", 0.502, 0.3352, 0.5478], ["Ga", 0.6675, 0.6634, 0.5461], ["Ga", 0.8335, 0.0001, 0.544], ["Ga", 0.6644, 0.1677, 0.5457], ["Ga", 0.8338, 0.4991, 0.5476], ["Ga", 0.0008, 0.83, 0.5461], ["Ga", 0.0036, 0.337, 0.5462], ["N", 0.0, 0.5, 0.5331], ["N", 0.1667, 0.8333, 0.5331], ["N", 0.0, 0.0, 0.5331], ["N", 0.1667, 0.3333, 0.5331], ["N", 0.3333, 0.6667, 0.5331], ["N", 0.3333, 0.1667, 0.5331], ["N", 0.5, 0.5, 0.5331], ["N", 0.6667, 0.8333, 0.5331], ["N", 0.5, 0.0, 0.5331], ["N", 0.6667, 0.3333, 0.5331], ["N", 0.8333, 0.6667, 0.5331], ["N", 0.8333, 0.1667, 0.5331], ["Ga", 0.0, 0.5, 0.4911], ["Ga", 0.1667, 0.8333, 0.4911], ["Ga", 0.0, 0.0, 0.4911], ["Ga", 0.1667, 0.3333, 0.4911], ["Ga", 0.3333, 0.6667, 0.4911], ["Ga", 0.3333, 0.1667, 0.4911], ["Ga", 0.5, 0.5, 0.4911], ["Ga", 0.6667, 0.8333, 0.4911], ["Ga", 0.5, 0.0, 0.4911], ["Ga", 0.6667, 0.3333, 0.4911], ["Ga", 0.8333, 0.6667, 0.4911], ["Ga", 0.8333, 0.1667, 0.4911], ["N", 0.1667, 0.6667, 0.4773], ["N", 0.3333, 1.0, 0.4773], ["N", 0.1667, 0.1667, 0.4773], ["N", 0.3333, 0.5, 0.4773], ["N", 0.5, 0.8333, 0.4773], ["N", 0.5, 0.3333, 0.4773], ["N", 0.6667, 0.6667, 0.4773], ["N", 0.8333, 1.0, 0.4773], ["N", 0.6667, 0.1667, 0.4773], ["N", 0.8333, 0.5, 0.4773], ["N", 0.0, 0.8333, 0.4773], ["N", 1.0, 0.3333, 0.4773], ["Ga", 0.1667, 0.6667, 0.4353], ["Ga", 0.3333, 1.0, 0.4353], ["Ga", 0.1667, 0.1667, 0.4353], ["Ga", 0.3333, 0.5, 0.4353], ["Ga", 0.5, 0.8333, 0.4353], ["Ga", 0.5, 0.3333, 0.4353], ["Ga", 0.6667, 0.6667, 0.4353], ["Ga", 0.8333, 1.0, 0.4353], ["Ga", 0.6667, 0.1667, 0.4353], ["Ga", 0.8333, 0.5, 0.4353], ["Ga", 0.0, 0.8333, 0.4353], ["Ga", 1.0, 0.3333, 0.4353], ["N", 0.0, 0.5, 0.4215], ["N", 0.1667, 0.8333, 0.4215], ["N", 0.0, 0.0, 0.4215], ["N", 0.1667, 0.3333, 0.4215], ["N", 0.3333, 0.6667, 0.4215], ["N", 0.3333, 0.1667, 0.4215], ["N", 0.5, 0.5, 0.4215], ["N", 0.6667, 0.8333, 0.4215], ["N", 0.5, 0.0, 0.4215], ["N", 0.6667, 0.3333, 0.4215], ["N", 0.8333, 0.6667, 0.4215], ["N", 0.8333, 0.1667, 0.4215], ["Ga", 0.0, 0.5, 0.3795], ["Ga", 0.1667, 0.8333, 0.3795], ["Ga", 0.0, 0.0, 0.3795], ["Ga", 0.1667, 0.3333, 0.3795], ["Ga", 0.3333, 0.6667, 0.3795], ["Ga", 0.3333, 0.1667, 0.3795], ["Ga", 0.5, 0.5, 0.3795], ["Ga", 0.6667, 0.8333, 0.3795], ["Ga", 0.5, 0.0, 0.3795], ["Ga", 0.6667, 0.3333, 0.3795], ["Ga", 0.8333, 0.6667, 0.3795], ["Ga", 0.8333, 0.1667, 0.3795], ["N", 0.1667, 0.6667, 0.3658], ["N", 0.3333, 1.0, 0.3658], ["N", 0.1667, 0.1667, 0.3658], ["N", 0.3333, 0.5, 0.3658], ["N", 0.5, 0.8333, 0.3658], ["N", 0.5, 0.3333, 0.3658], ["N", 0.6667, 0.6667, 0.3658], ["N", 0.8333, 1.0, 0.3658], ["N", 0.6667, 0.1667, 0.3658], ["N", 0.8333, 0.5, 0.3658], ["N", 0.0, 0.8333, 0.3658], ["N", 1.0, 0.3333, 0.3658], ["H", 0.3333, 1.0, 0.3438], ["H", 0.1667, 0.1667, 0.3438], ["H", 0.3333, 0.5, 0.3438], ["H", 0.5, 0.8333, 0.3438], ["H", 0.6667, 0.6667, 0.3438], ["H", 0.6667, 0.1667, 0.3438], ["H", 0.8333, 0.5, 0.3438], ["H", 0.0, 0.8333, 0.3438], ["H", 1.0, 0.3333, 0.3438], ["Ga", 0.9994, 0.4975, 0.0026], ["Ga", 0.1663, 0.8284, 0.0025], ["Ga", 0.9917, 0.999, 0.0002], ["Ga", 0.1603, 0.3259, 0.9999], ["Ga", 0.3284, 0.6575, 0.0013], ["Ga", 0.3279, 0.1587, 0.9985], ["Ga", 0.4983, 0.4908, 0.9994], ["Ga", 0.6646, 0.8314, 0.9995], ["Ga", 0.496, 0.9911, 0.0018], ["Ga", 0.6682, 0.3287, 0.9984], ["Ga", 0.8331, 0.6648, 0.0081], ["Ga", 0.8295, 0.1626, 0.0013], ["N", 0.166, 0.6619, 0.0154], ["N", 0.3313, 0.996, 0.0145], ["N", 0.163, 0.1606, 0.0134], ["N", 0.3321, 0.4926, 0.0137], ["N", 0.4962, 0.8237, 0.0143], ["N", 0.4993, 0.3254, 0.0125], ["N", 0.6637, 0.6629, 0.0128], ["N", 0.8265, 0.9956, 0.0149], ["N", 0.6626, 0.1624, 0.0139], ["N", 0.8298, 0.4959, 0.0145], ["N", 0.9986, 0.8337, 0.0143], ["N", 0.9964, 0.329, 0.0146], ["Ga", 0.1673, 0.6662, 0.0568], ["Ga", 0.334, 0.0007, 0.0561], ["Ga", 0.1671, 0.1663, 0.0555], ["Ga", 0.333, 0.4988, 0.0557], ["Ga", 0.4997, 0.8321, 0.0561], ["Ga", 0.4999, 0.3318, 0.055], ["Ga", 0.6641, 0.6664, 0.0564], ["Ga", 0.8325, 0.9997, 0.0563], ["Ga", 0.6664, 0.1664, 0.0559], ["Ga", 0.8325, 0.4973, 0.057], ["Ga", 0.0016, 0.8355, 0.0569], ["Ga", 0.0001, 0.3321, 0.0563], ["N", 0.0, 0.5, 0.0695], ["N", 0.1667, 0.8333, 0.0695], ["N", 0.0, 0.0, 0.0695], ["N", 0.1667, 0.3333, 0.0695], ["N", 0.3333, 0.6667, 0.0695], ["N", 0.3333, 0.1667, 0.0695], ["N", 0.5, 0.5, 0.0695], ["N", 0.6667, 0.8333, 0.0695], ["N", 0.5, 0.0, 0.0695], ["N", 0.6667, 0.3333, 0.0695], ["N", 0.8333, 0.6667, 0.0695], ["N", 0.8333, 0.1667, 0.0695], ["Ga", 0.0, 0.5, 0.1116], ["Ga", 0.1667, 0.8333, 0.1116], ["Ga", 0.0, 0.0, 0.1116], ["Ga", 0.1667, 0.3333, 0.1116], ["Ga", 0.3333, 0.6667, 0.1116], ["Ga", 0.3333, 0.1667, 0.1116], ["Ga", 0.5, 0.5, 0.1116], ["Ga", 0.6667, 0.8333, 0.1116], ["Ga", 0.5, 0.0, 0.1116], ["Ga", 0.6667, 0.3333, 0.1116], ["Ga", 0.8333, 0.6667, 0.1116], ["Ga", 0.8333, 0.1667, 0.1116], ["N", 0.1667, 0.6667, 0.1253], ["N", 0.3333, 1.0, 0.1253], ["N", 0.1667, 0.1667, 0.1253], ["N", 0.3333, 0.5, 0.1253], ["N", 0.5, 0.8333, 0.1253], ["N", 0.5, 0.3333, 0.1253], ["N", 0.6667, 0.6667, 0.1253], ["N", 0.8333, 1.0, 0.1253], ["N", 0.6667, 0.1667, 0.1253], ["N", 0.8333, 0.5, 0.1253], ["N", 0.0, 0.8333, 0.1253], ["N", 1.0, 0.3333, 0.1253], ["Ga", 0.1667, 0.6667, 0.1674], ["Ga", 0.3333, 1.0, 0.1674], ["Ga", 0.1667, 0.1667, 0.1674], ["Ga", 0.3333, 0.5, 0.1674], ["Ga", 0.5, 0.8333, 0.1674], ["Ga", 0.5, 0.3333, 0.1674], ["Ga", 0.6667, 0.6667, 0.1674], ["Ga", 0.8333, 1.0, 0.1674], ["Ga", 0.6667, 0.1667, 0.1674], ["Ga", 0.8333, 0.5, 0.1674], ["Ga", 0.0, 0.8333, 0.1674], ["Ga", 1.0, 0.3333, 0.1674], ["N", 0.0, 0.5, 0.1811], ["N", 0.1667, 0.8333, 0.1811], ["N", 0.0, 0.0, 0.1811], ["N", 0.1667, 0.3333, 0.1811], ["N", 0.3333, 0.6667, 0.1811], ["N", 0.3333, 0.1667, 0.1811], ["N", 0.5, 0.5, 0.1811], ["N", 0.6667, 0.8333, 0.1811], ["N", 0.5, 0.0, 0.1811], ["N", 0.6667, 0.3333, 0.1811], ["N", 0.8333, 0.6667, 0.1811], ["N", 0.8333, 0.1667, 0.1811], ["Ga", 0.0, 0.5, 0.2231], ["Ga", 0.1667, 0.8333, 0.2231], ["Ga", 0.0, 0.0, 0.2231], ["Ga", 0.1667, 0.3333, 0.2231], ["Ga", 0.3333, 0.6667, 0.2231], ["Ga", 0.3333, 0.1667, 0.2231], ["Ga", 0.5, 0.5, 0.2231], ["Ga", 0.6667, 0.8333, 0.2231], ["Ga", 0.5, 0.0, 0.2231], ["Ga", 0.6667, 0.3333, 0.2231], ["Ga", 0.8333, 0.6667, 0.2231], ["Ga", 0.8333, 0.1667, 0.2231], ["N", 0.1667, 0.6667, 0.2369], ["N", 0.3333, 1.0, 0.2369], ["N", 0.1667, 0.1667, 0.2369], ["N", 0.3333, 0.5, 0.2369], ["N", 0.5, 0.8333, 0.2369], ["N", 0.5, 0.3333, 0.2369], ["N", 0.6667, 0.6667, 0.2369], ["N", 0.8333, 1.0, 0.2369], ["N", 0.6667, 0.1667, 0.2369], ["N", 0.8333, 0.5, 0.2369], ["N", 0.0, 0.8333, 0.2369], ["N", 1.0, 0.3333, 0.2369], ["H", 0.3333, 1.0, 0.2588], ["H", 0.1667, 0.1667, 0.2588], ["H", 0.3333, 0.5, 0.2588], ["H", 0.5, 0.8333, 0.2588], ["H", 0.6667, 0.6667, 0.2588], ["H", 0.6667, 0.1667, 0.2588], ["H", 0.8333, 0.5, 0.2588], ["H", 0.0, 0.8333, 0.2588], ["H", 1.0, 0.3333, 0.2588], ["O", 0.3335, 0.1304, 0.7063], ["O", 0.49, 0.9662, 0.9627], ["O", 0.8324, 0.6297, 0.8671], ["O", 0.9278, 0.971, 0.9041], ["Hf", 0.2349, 0.5109, 0.6659], ["Hf", 0.8132, 0.0075, 0.9333], ["O", 0.955, 0.9876, 0.9616], ["Hf", 0.8705, 0.7978, 0.78], ["Nd", 0.0061, 0.5351, 0.868], ["O", 0.665, 0.307, 0.7655], ["O", 0.2121, 0.0065, 0.8892], ["Nd", 0.5538, 0.801, 0.6716], ["O", 0.6151, 0.0173, 0.8458], ["O", 0.2924, 0.363, 0.9042], ["O", 0.0677, 0.4694, 0.9136], ["O", 0.364, 0.1986, 0.6433], ["O", 0.3742, 0.569, 0.6973], ["O", 0.776, 0.9954, 0.6956], ["Nd", 0.3623, 0.2084, 0.8607], ["O", 0.6808, 0.708, 0.6938], ["Nd", 0.5448, 0.5881, 0.7382], ["O", 0.495, 0.478, 0.9598], ["O", 0.2674, 0.6227, 0.8667], ["Nd", 0.1704, 0.1359, 0.673], ["O", 0.6485, 0.6443, 0.7857], ["O", 0.1183, 0.2626, 0.7791], ["O", 0.1637, 0.3264, 0.6439], ["O", 0.8244, 0.7089, 0.74], ["O", 0.7809, 0.3761, 0.9028], ["Nd", 0.7162, 0.5496, 0.9079], ["O", 0.1137, 0.6297, 0.7553], ["Hf", 0.4849, 0.8099, 0.9357], ["O", 0.4141, 0.8683, 0.6949], ["O", 0.1443, 0.8022, 0.964], ["Hf", 0.3312, 0.4649, 0.9405], ["O", 0.2635, 0.371, 0.8482], ["O", 0.0858, 0.9181, 0.7806], ["O", 0.572, 0.9863, 0.6387], ["O", 0.4591, 0.6389, 0.9128], ["O", 0.0758, 0.0996, 0.8468], ["Nd", 0.8618, 0.3238, 0.6795], ["Nd", 0.3658, 0.7972, 0.7424], ["Nd", 0.3654, 0.8826, 0.8656], ["O", 0.8982, 0.9729, 0.7522], ["O", 0.0295, 0.5019, 0.6426], ["Nd", 0.0021, 0.877, 0.8594], ["O", 0.8316, 0.1659, 0.9614], ["O", 0.6005, 0.4305, 0.7178], ["O", 0.6614, 0.839, 0.9594], ["O", 0.3314, 0.6805, 0.6418], ["O", 0.5102, 0.624, 0.8366], ["O", 0.8561, 0.5158, 0.6933], ["Hf", 0.7164, 0.19, 0.869], ["O", 0.1606, 0.3298, 0.9609], ["O", 0.3519, 0.5682, 0.7649], ["Nd", 0.9372, 0.1345, 0.8113], ["O", 0.8558, 0.668, 0.6429], ["Nd", 0.6501, 0.4973, 0.6698], ["Nd", 0.5434, 0.1289, 0.8029], ["O", 0.9001, 0.3185, 0.7309], ["Nd", 0.0479, 0.7067, 0.673], ["Nd", 0.1117, 0.9552, 0.9332], ["O", 0.1339, 0.2415, 0.7105], ["Hf", 0.8788, 0.3406, 0.9359], ["Nd", 0.1607, 0.7755, 0.7983], ["Hf", 0.5077, 0.236, 0.7347], ["Nd", 0.5877, 0.8165, 0.8038], ["O", 0.5192, 0.1327, 0.8864], ["O", 0.3959, 0.8391, 0.7967], ["Nd", 0.68, 0.5189, 0.8276], ["O", 0.3407, 0.0223, 0.8322], ["O", 0.1056, 0.5164, 0.6934], ["Hf", 0.8441, 0.8724, 0.713], ["O", 0.3153, 0.6387, 0.9603], ["O", 0.0236, 0.9147, 0.6959], ["O", 0.6973, 0.329, 0.9586], ["O", 0.6295, 0.9517, 0.9113], ["O", 0.3201, 0.8162, 0.9171], ["O", 0.8396, 0.8853, 0.8163], ["O", 0.8594, 0.1852, 0.9082], ["Nd", 0.7186, 0.0846, 0.7393], ["O", 0.7243, 0.0675, 0.7891], ["Nd", 0.4562, 0.0701, 0.6694], ["Nd", 0.8538, 0.5052, 0.746], ["O", 0.5149, 0.5652, 0.6412], ["Nd", 0.1616, 0.1074, 0.7478], ["Nd", 0.3435, 0.4119, 0.7996], ["O", 0.1915, 0.8889, 0.6426], ["Nd", 0.5019, 0.1407, 0.9344], ["O", 0.3846, 0.2926, 0.7583], ["O", 0.4724, 0.316, 0.818], ["O", 0.7105, 0.3177, 0.841], ["Nd", 0.0686, 0.2322, 0.8836], ["O", 0.9278, 0.2746, 0.8531], ["O", 0.317, 0.1308, 0.9592], ["Hf", 0.1393, 0.661, 0.9356], ["O", 0.0126, 0.6966, 0.9122], ["O", 0.5444, 0.457, 0.8776], ["O", 0.6294, 0.1957, 0.7037], ["O", 0.6823, 0.3167, 0.6439], ["Hf", 0.3923, 0.5404, 0.871], ["O", 0.9933, 0.5048, 0.9634], ["O", 0.8985, 0.6419, 0.7962], ["Nd", 0.1411, 0.4265, 0.7383], ["O", 0.4634, 0.0432, 0.7531], ["O", 0.1183, 0.7508, 0.8476], ["O", 0.5872, 0.8269, 0.7455]]}, "structure_after_r2scan": {"lattice_angstrom": [[9.567, 5.524, 0.0], [-9.567, 5.524, 0.0], [0.0, 0.0, 46.558]], "sites_fractional": [["Ga", 0.0003, 0.4997, 0.6057], ["Ga", 0.1771, 0.8452, 0.605], ["Ga", 0.0012, 0.9954, 0.5955], ["Ga", 0.1687, 0.3322, 0.6033], ["Ga", 0.3263, 0.6603, 0.6051], ["Ga", 0.3419, 0.1712, 0.6045], ["Ga", 0.5062, 0.5129, 0.603], ["Ga", 0.6527, 0.805, 0.6021], ["Ga", 0.5068, 0.9956, 0.6038], ["Ga", 0.6701, 0.3383, 0.6068], ["Ga", 0.8443, 0.6673, 0.604], ["Ga", 0.832, 0.1651, 0.5964], ["N", 0.166, 0.6699, 0.5902], ["N", 0.3453, 0.0065, 0.5892], ["N", 0.168, 0.1648, 0.5891], ["N", 0.3315, 0.4981, 0.589], ["N", 0.4983, 0.8242, 0.5893], ["N", 0.5051, 0.3419, 0.5904], ["N", 0.6806, 0.6646, 0.5862], ["N", 0.8263, 0.99, 0.592], ["N", 0.6677, 0.1688, 0.5892], ["N", 0.8363, 0.4974, 0.5896], ["N", 0.0069, 0.8339, 0.5879], ["N", 0.0011, 0.3312, 0.5891], ["Ga", 0.1665, 0.6672, 0.5483], ["Ga", 0.3343, 0.0006, 0.5477], ["Ga", 0.1698, 0.1689, 0.5466], ["Ga", 0.334, 0.5008, 0.5474], ["Ga", 0.4983, 0.8315, 0.5473], ["Ga", 0.5018, 0.3354, 0.5483], ["Ga", 0.6687, 0.6655, 0.5458], ["Ga", 0.8306, 0.9971, 0.546], ["Ga", 0.664, 0.1679, 0.5469], ["Ga", 0.8333, 0.4989, 0.5482], ["Ga", 0.0006, 0.8299, 0.5463], ["Ga", 0.0023, 0.3363, 0.5468], ["N", 0.0, 0.5, 0.5331], ["N", 0.1667, 0.8333, 0.5331], ["N", 0.0, 0.0, 0.5331], ["N", 0.1667, 0.3333, 0.5331], ["N", 0.3333, 0.6667, 0.5331], ["N", 0.3333, 0.1667, 0.5331], ["N", 0.5, 0.5, 0.5331], ["N", 0.6667, 0.8333, 0.5331], ["N", 0.5, 0.0, 0.5331], ["N", 0.6667, 0.3333, 0.5331], ["N", 0.8333, 0.6667, 0.5331], ["N", 0.8333, 0.1667, 0.5331], ["Ga", 0.0, 0.5, 0.4911], ["Ga", 0.1667, 0.8333, 0.4911], ["Ga", 0.0, 0.0, 0.4911], ["Ga", 0.1667, 0.3333, 0.4911], ["Ga", 0.3333, 0.6667, 0.4911], ["Ga", 0.3333, 0.1667, 0.4911], ["Ga", 0.5, 0.5, 0.4911], ["Ga", 0.6667, 0.8333, 0.4911], ["Ga", 0.5, 0.0, 0.4911], ["Ga", 0.6667, 0.3333, 0.4911], ["Ga", 0.8333, 0.6667, 0.4911], ["Ga", 0.8333, 0.1667, 0.4911], ["N", 0.1667, 0.6667, 0.4773], ["N", 0.3333, 1.0, 0.4773], ["N", 0.1667, 0.1667, 0.4773], ["N", 0.3333, 0.5, 0.4773], ["N", 0.5, 0.8333, 0.4773], ["N", 0.5, 0.3333, 0.4773], ["N", 0.6667, 0.6667, 0.4773], ["N", 0.8333, 1.0, 0.4773], ["N", 0.6667, 0.1667, 0.4773], ["N", 0.8333, 0.5, 0.4773], ["N", 0.0, 0.8333, 0.4773], ["N", 1.0, 0.3333, 0.4773], ["Ga", 0.1667, 0.6667, 0.4353], ["Ga", 0.3333, 1.0, 0.4353], ["Ga", 0.1667, 0.1667, 0.4353], ["Ga", 0.3333, 0.5, 0.4353], ["Ga", 0.5, 0.8333, 0.4353], ["Ga", 0.5, 0.3333, 0.4353], ["Ga", 0.6667, 0.6667, 0.4353], ["Ga", 0.8333, 1.0, 0.4353], ["Ga", 0.6667, 0.1667, 0.4353], ["Ga", 0.8333, 0.5, 0.4353], ["Ga", 0.0, 0.8333, 0.4353], ["Ga", 1.0, 0.3333, 0.4353], ["N", 0.0, 0.5, 0.4215], ["N", 0.1667, 0.8333, 0.4215], ["N", 0.0, 0.0, 0.4215], ["N", 0.1667, 0.3333, 0.4215], ["N", 0.3333, 0.6667, 0.4215], ["N", 0.3333, 0.1667, 0.4215], ["N", 0.5, 0.5, 0.4215], ["N", 0.6667, 0.8333, 0.4215], ["N", 0.5, 0.0, 0.4215], ["N", 0.6667, 0.3333, 0.4215], ["N", 0.8333, 0.6667, 0.4215], ["N", 0.8333, 0.1667, 0.4215], ["Ga", 0.0, 0.5, 0.3795], ["Ga", 0.1667, 0.8333, 0.3795], ["Ga", 0.0, 0.0, 0.3795], ["Ga", 0.1667, 0.3333, 0.3795], ["Ga", 0.3333, 0.6667, 0.3795], ["Ga", 0.3333, 0.1667, 0.3795], ["Ga", 0.5, 0.5, 0.3795], ["Ga", 0.6667, 0.8333, 0.3795], ["Ga", 0.5, 0.0, 0.3795], ["Ga", 0.6667, 0.3333, 0.3795], ["Ga", 0.8333, 0.6667, 0.3795], ["Ga", 0.8333, 0.1667, 0.3795], ["N", 0.1667, 0.6667, 0.3658], ["N", 0.3333, 1.0, 0.3658], ["N", 0.1667, 0.1667, 0.3658], ["N", 0.3333, 0.5, 0.3658], ["N", 0.5, 0.8333, 0.3658], ["N", 0.5, 0.3333, 0.3658], ["N", 0.6667, 0.6667, 0.3658], ["N", 0.8333, 1.0, 0.3658], ["N", 0.6667, 0.1667, 0.3658], ["N", 0.8333, 0.5, 0.3658], ["N", 0.0, 0.8333, 0.3658], ["N", 1.0, 0.3333, 0.3658], ["H", 0.3333, 1.0, 0.3438], ["H", 0.1667, 0.1667, 0.3438], ["H", 0.3333, 0.5, 0.3438], ["H", 0.5, 0.8333, 0.3438], ["H", 0.6667, 0.6667, 0.3438], ["H", 0.6667, 0.1667, 0.3438], ["H", 0.8333, 0.5, 0.3438], ["H", 0.0, 0.8333, 0.3438], ["H", 1.0, 0.3333, 0.3438], ["Ga", 0.9988, 0.499, 0.0011], ["Ga", 0.1647, 0.8296, 0.0009], ["Ga", 0.9902, 0.9987, 0.999], ["Ga", 0.1602, 0.3277, 0.9997], ["Ga", 0.3277, 0.6588, 1.0], ["Ga", 0.3245, 0.1581, 0.9975], ["Ga", 0.496, 0.4911, 0.9974], ["Ga", 0.6641, 0.8332, 0.9984], ["Ga", 0.4971, 0.9927, 0.0007], ["Ga", 0.6651, 0.3281, 0.9976], ["Ga", 0.8324, 0.6654, 0.0069], ["Ga", 0.8304, 0.1656, 0.0003], ["N", 0.1654, 0.6635, 0.0146], ["N", 0.3309, 0.9966, 0.0137], ["N", 0.1613, 0.1609, 0.0131], ["N", 0.3327, 0.4949, 0.0133], ["N", 0.4955, 0.8246, 0.0138], ["N", 0.4966, 0.3262, 0.0117], ["N", 0.6621, 0.6628, 0.0121], ["N", 0.8262, 0.9974, 0.0143], ["N", 0.663, 0.1638, 0.0137], ["N", 0.8283, 0.4959, 0.0139], ["N", 0.9977, 0.8343, 0.0141], ["N", 0.9966, 0.3319, 0.0144], ["Ga", 0.1673, 0.6664, 0.056], ["Ga", 0.3337, 0.0006, 0.0554], ["Ga", 0.1666, 0.1662, 0.055], ["Ga", 0.3332, 0.4993, 0.0551], ["Ga", 0.4993, 0.8322, 0.0555], ["Ga", 0.4993, 0.3318, 0.0543], ["Ga", 0.6636, 0.6663, 0.0556], ["Ga", 0.8324, 1.0, 0.0556], ["Ga", 0.6663, 0.1664, 0.0554], ["Ga", 0.8323, 0.4973, 0.0563], ["Ga", 0.0016, 0.8357, 0.0564], ["Ga", 0.9999, 0.3327, 0.0558], ["N", 0.0, 0.5, 0.0695], ["N", 0.1667, 0.8333, 0.0695], ["N", 0.0, 0.0, 0.0695], ["N", 0.1667, 0.3333, 0.0695], ["N", 0.3333, 0.6667, 0.0695], ["N", 0.3333, 0.1667, 0.0695], ["N", 0.5, 0.5, 0.0695], ["N", 0.6667, 0.8333, 0.0695], ["N", 0.5, 0.0, 0.0695], ["N", 0.6667, 0.3333, 0.0695], ["N", 0.8333, 0.6667, 0.0695], ["N", 0.8333, 0.1667, 0.0695], ["Ga", 0.0, 0.5, 0.1116], ["Ga", 0.1667, 0.8333, 0.1116], ["Ga", 0.0, 0.0, 0.1116], ["Ga", 0.1667, 0.3333, 0.1116], ["Ga", 0.3333, 0.6667, 0.1116], ["Ga", 0.3333, 0.1667, 0.1116], ["Ga", 0.5, 0.5, 0.1116], ["Ga", 0.6667, 0.8333, 0.1116], ["Ga", 0.5, 0.0, 0.1116], ["Ga", 0.6667, 0.3333, 0.1116], ["Ga", 0.8333, 0.6667, 0.1116], ["Ga", 0.8333, 0.1667, 0.1116], ["N", 0.1667, 0.6667, 0.1253], ["N", 0.3333, 1.0, 0.1253], ["N", 0.1667, 0.1667, 0.1253], ["N", 0.3333, 0.5, 0.1253], ["N", 0.5, 0.8333, 0.1253], ["N", 0.5, 0.3333, 0.1253], ["N", 0.6667, 0.6667, 0.1253], ["N", 0.8333, 1.0, 0.1253], ["N", 0.6667, 0.1667, 0.1253], ["N", 0.8333, 0.5, 0.1253], ["N", 0.0, 0.8333, 0.1253], ["N", 1.0, 0.3333, 0.1253], ["Ga", 0.1667, 0.6667, 0.1674], ["Ga", 0.3333, 1.0, 0.1674], ["Ga", 0.1667, 0.1667, 0.1674], ["Ga", 0.3333, 0.5, 0.1674], ["Ga", 0.5, 0.8333, 0.1674], ["Ga", 0.5, 0.3333, 0.1674], ["Ga", 0.6667, 0.6667, 0.1674], ["Ga", 0.8333, 1.0, 0.1674], ["Ga", 0.6667, 0.1667, 0.1674], ["Ga", 0.8333, 0.5, 0.1674], ["Ga", 0.0, 0.8333, 0.1674], ["Ga", 1.0, 0.3333, 0.1674], ["N", 0.0, 0.5, 0.1811], ["N", 0.1667, 0.8333, 0.1811], ["N", 0.0, 0.0, 0.1811], ["N", 0.1667, 0.3333, 0.1811], ["N", 0.3333, 0.6667, 0.1811], ["N", 0.3333, 0.1667, 0.1811], ["N", 0.5, 0.5, 0.1811], ["N", 0.6667, 0.8333, 0.1811], ["N", 0.5, 0.0, 0.1811], ["N", 0.6667, 0.3333, 0.1811], ["N", 0.8333, 0.6667, 0.1811], ["N", 0.8333, 0.1667, 0.1811], ["Ga", 0.0, 0.5, 0.2231], ["Ga", 0.1667, 0.8333, 0.2231], ["Ga", 0.0, 0.0, 0.2231], ["Ga", 0.1667, 0.3333, 0.2231], ["Ga", 0.3333, 0.6667, 0.2231], ["Ga", 0.3333, 0.1667, 0.2231], ["Ga", 0.5, 0.5, 0.2231], ["Ga", 0.6667, 0.8333, 0.2231], ["Ga", 0.5, 0.0, 0.2231], ["Ga", 0.6667, 0.3333, 0.2231], ["Ga", 0.8333, 0.6667, 0.2231], ["Ga", 0.8333, 0.1667, 0.2231], ["N", 0.1667, 0.6667, 0.2369], ["N", 0.3333, 1.0, 0.2369], ["N", 0.1667, 0.1667, 0.2369], ["N", 0.3333, 0.5, 0.2369], ["N", 0.5, 0.8333, 0.2369], ["N", 0.5, 0.3333, 0.2369], ["N", 0.6667, 0.6667, 0.2369], ["N", 0.8333, 1.0, 0.2369], ["N", 0.6667, 0.1667, 0.2369], ["N", 0.8333, 0.5, 0.2369], ["N", 0.0, 0.8333, 0.2369], ["N", 1.0, 0.3333, 0.2369], ["H", 0.3333, 1.0, 0.2588], ["H", 0.1667, 0.1667, 0.2588], ["H", 0.3333, 0.5, 0.2588], ["H", 0.5, 0.8333, 0.2588], ["H", 0.6667, 0.6667, 0.2588], ["H", 0.6667, 0.1667, 0.2588], ["H", 0.8333, 0.5, 0.2588], ["H", 0.0, 0.8333, 0.2588], ["H", 1.0, 0.3333, 0.2588], ["O", 0.3116, 0.1472, 0.7064], ["O", 0.4978, 0.9728, 0.9619], ["O", 0.8075, 0.6443, 0.8665], ["O", 0.9376, 0.9969, 0.9034], ["Hf", 0.2076, 0.4773, 0.6726], ["Hf", 0.8125, 0.0167, 0.9327], ["O", 0.9515, 0.9826, 0.9607], ["Hf", 0.8477, 0.8193, 0.7793], ["Nd", 0.988, 0.558, 0.8687], ["O", 0.642, 0.3329, 0.7657], ["O", 0.1991, 0.0082, 0.8862], ["Nd", 0.508, 0.7976, 0.6733], ["O", 0.5771, 0.0258, 0.8449], ["O", 0.2651, 0.3645, 0.9017], ["O", 0.0538, 0.4751, 0.9117], ["O", 0.348, 0.1917, 0.6429], ["O", 0.3752, 0.5794, 0.6965], ["O", 0.7584, 0.037, 0.6965], ["Nd", 0.3287, 0.2203, 0.8568], ["O", 0.6687, 0.7391, 0.6915], ["Nd", 0.5316, 0.6113, 0.737], ["O", 0.4885, 0.4791, 0.9575], ["O", 0.2449, 0.6437, 0.8676], ["Nd", 0.1611, 0.1467, 0.6725], ["O", 0.6249, 0.6665, 0.7857], ["O", 0.0983, 0.2817, 0.7768], ["O", 0.1581, 0.3205, 0.6421], ["O", 0.7962, 0.734, 0.7395], ["O", 0.7716, 0.3928, 0.901], ["Nd", 0.6737, 0.5363, 0.9037], ["O", 0.0969, 0.6518, 0.7559], ["Hf", 0.4846, 0.8138, 0.9337], ["O", 0.3476, 0.8567, 0.694], ["O", 0.1361, 0.8053, 0.9627], ["Hf", 0.3215, 0.4651, 0.9383], ["O", 0.2348, 0.3871, 0.845], ["O", 0.0653, 0.9431, 0.777], ["O", 0.5397, 0.9835, 0.6414], ["O", 0.4471, 0.6379, 0.9109], ["O", 0.0615, 0.1146, 0.8455], ["Nd", 0.8361, 0.3387, 0.683], ["Nd", 0.3492, 0.8132, 0.744], ["Nd", 0.3329, 0.9037, 0.8654], ["O", 0.8749, 0.0046, 0.7534], ["O", 0.0055, 0.4872, 0.6444], ["Nd", 0.979, 0.8909, 0.8596], ["O", 0.8371, 0.1764, 0.9609], ["O", 0.5909, 0.4542, 0.7167], ["O", 0.6589, 0.8427, 0.9588], ["O", 0.3062, 0.6485, 0.644], ["O", 0.4862, 0.6403, 0.8355], ["O", 0.8565, 0.5492, 0.695], ["Hf", 0.692, 0.2044, 0.8658], ["O", 0.1607, 0.3335, 0.9611], ["O", 0.3348, 0.5899, 0.7627], ["Nd", 0.9204, 0.1479, 0.8094], ["O", 0.8711, 0.6823, 0.6423], ["Nd", 0.6715, 0.5474, 0.6707], ["Nd", 0.5198, 0.1449, 0.8019], ["O", 0.876, 0.342, 0.7332], ["Nd", 0.0672, 0.7023, 0.6725], ["Nd", 0.1076, 0.958, 0.9308], ["O", 0.1407, 0.3062, 0.7014], ["Hf", 0.8665, 0.3485, 0.934], ["Nd", 0.1434, 0.809, 0.7978], ["Hf", 0.4898, 0.2614, 0.7345], ["Nd", 0.5674, 0.8382, 0.8056], ["O", 0.5012, 0.1495, 0.8866], ["O", 0.3741, 0.8563, 0.7947], ["Nd", 0.6531, 0.5336, 0.8259], ["O", 0.3118, 0.0358, 0.8287], ["O", 0.0943, 0.5294, 0.6958], ["Hf", 0.8143, 0.9059, 0.7137], ["O", 0.3124, 0.6416, 0.9591], ["O", 0.0042, 0.9635, 0.6999], ["O", 0.6835, 0.323, 0.9577], ["O", 0.6348, 0.9415, 0.9092], ["O", 0.324, 0.8356, 0.9175], ["O", 0.8194, 0.9054, 0.8162], ["O", 0.8391, 0.1905, 0.9075], ["Nd", 0.6941, 0.1088, 0.7409], ["O", 0.7025, 0.0854, 0.7905], ["Nd", 0.4341, 0.0756, 0.6719], ["Nd", 0.8329, 0.532, 0.7467], ["O", 0.5551, 0.6301, 0.6352], ["Nd", 0.1344, 0.1261, 0.7451], ["Nd", 0.3241, 0.429, 0.7969], ["O", 0.1871, 0.8922, 0.6425], ["Nd", 0.4898, 0.137, 0.9342], ["O", 0.3578, 0.3112, 0.756], ["O", 0.4482, 0.3324, 0.8152], ["O", 0.6798, 0.3288, 0.8386], ["Nd", 0.0429, 0.2445, 0.8809], ["O", 0.9009, 0.2827, 0.8503], ["O", 0.3072, 0.1276, 0.9581], ["Hf", 0.1388, 0.6688, 0.9338], ["O", 0.0219, 0.7145, 0.9096], ["O", 0.51, 0.4565, 0.8725], ["O", 0.6079, 0.2111, 0.7039], ["O", 0.6709, 0.3385, 0.6458], ["Hf", 0.3631, 0.5522, 0.8686], ["O", 0.9897, 0.5103, 0.9622], ["O", 0.8771, 0.6646, 0.7945], ["Nd", 0.113, 0.4493, 0.7414], ["O", 0.4536, 0.0645, 0.752], ["O", 0.0925, 0.767, 0.8453], ["O", 0.5731, 0.8475, 0.7401]]}, "definitions": "The barrier for holes is the channel's valence edge less the insulator's, and that for electrons is the insulator's conduction edge less the channel's. By our own rule, the glass's valence edge passes over one filled level for every 20 anions, which in oxides usually puts it 0.2 to 0.7 eV under the highest, and with nitrogen can put it further. Its conduction edge passes over up to as many empty levels that are spread over fewer than ten atoms.", "run_times": ["r²SCAN and HSE06 on the channel's crystal in our DFT code (4 atoms): 11 s on 16 vCPUs (Intel Xeon).", "melt, quench and vibrations of the glass with PET-MAD, 6 runs (98 atoms): 1,223 to 2,092 s each on 4 vCPUs (AMD EPYC, Intel Xeon).", "r²SCAN relaxation of the glass in our DFT code, 6 runs (98 atoms): 242 to 1,511 s each on 16 vCPUs (Intel Xeon).", "levels of the glass in our DFT code, once with HSE06 and twice with dielectric-dependent PBE0, 6 runs (98 atoms): 516 to 1,019 s each on 16 vCPUs (Intel Xeon).", "melt and quench of the insulator on the channel with PET-MAD, 10 runs (275 atoms): 570 to 1,276 s each on 16 vCPUs (AMD EPYC, Intel Xeon).", "r²SCAN relaxation of the stack in our DFT code, 10 runs (365 atoms): 674 to 1,473 s each on 16 vCPUs (Intel Xeon)."]}